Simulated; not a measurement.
{"formula": "La7Rh4Pt", "space_group": "Cm", "property": "Bader charges", "method": {"name": "r²SCAN, with Bader's analysis of the density", "program": "our DFT code", "known_error": "In our tests on over 100 crystals, our DFT code's and VASP's mean charges of an element differed by 0.01 e in the median, and by about 0.3 e at most, in perchlorates, where our DFT code's match a calculation with all the electrons."}, "notes": ["Sites are numbered by element in the order of the structure's list, and are given only where an element's atoms differ by 0.05 e or more.", "A Bader charge is not an oxidation state: in a salt it's usually smaller, and in an alloy it also counts how the atoms share the space.", "Our own script averages the atoms' charges, and gives any maximum of the density on a bond between two like atoms of a non-metal or metalloid to those atoms.", "Electrons between the atoms, as in an electride, count as an atom's unless the density has a maximum there.", "The values leave out spin–orbit coupling."], "values": {"mean_charges_e": {"La": 1.25, "Rh": -1.75, "Pt": -1.76}, "charges_of_unlike_sites_e": {"La1": 1.28, "La2": 1.21, "La3": 1.32, "La4": 1.23, "La5": 1.3, "La6": 1.22, "La7": 1.19, "Rh1": -1.81, "Rh2": -1.8, "Rh3": -1.71, "Rh4": -1.67}, "mean_basin_volumes_Å3": {"La": 25.3, "Rh": 31.8, "Pt": 33.5}}, "structure": {"cell": {"a": 13.792, "b": 4.066, "c": 12.488, "beta": 105.07}, "sites": [["La", "2a", 0, 0, 0], ["La", "2a", 0.0789, 0, 0.3039], ["La", "2a", 0.2337, 0, 0.8607], ["La", "2a", 0.388, 0, 0.4103], ["La", "2a", 0.4791, 0, 0.7167], ["La", "2a", 0.6891, 0, 0.5669], ["La", "2a", 0.7794, 0, 0.1446], ["Rh", "2a", 0.0397, 0, 0.5418], ["Rh", "2a", 0.4288, 0, 0.1694], ["Rh", "2a", 0.6213, 0, 0.9328], ["Rh", "2a", 0.7336, 0, 0.3567], ["Pt", "2a", 0.8517, 0, 0.7807]], "relaxed_in": "r²SCAN", "starting_structure": "a calculated one from the Alexandria database"}, "ground_state": {"method": "r²SCAN", "program": "our DFT code", "energy_above_hull_meV_per_atom": 24, "magnetic_order": "none"}, "run_times": {"this_property": ["Our DFT code, r²SCAN single point with Bader charges (12 atoms, 288 k-points): 45 s on 16 vCPUs (AMD EPYC)."]}}